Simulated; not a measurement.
{"formula": "BaAgCuF6", "space_group": "P312", "property": "band gap", "method": {"name": "HSE06, without phonons or spin–orbit coupling", "program": "dft", "known_error": "In our tests on 44 magnetic insulators of 3d metals, HSE06 missed the measured gap, mostly an edge of absorption, by 0.7 eV on average, and was usually too wide."}, "notes": ["The least direct gap is taken within one spin.", "HSE06's band edges were sought on its k-mesh, at points where the ground state's bands lie at or near their edges, and where its own levels pointed to a narrower gap. So a place that symmetry doesn't fix is usually taken from those bands, and is only rough.", "HSE06 can hold up moments and open a false gap in a compound of more than divalent copper that is really a metal.", "Coordinates of k are in the reciprocal axes of the conventional cell.", "The remaining notes are on the crystal's structure and ground state.", "r²SCAN can choose the wrong magnetic order, or give one to a crystal that really has none."], "caution": "The crystal's structure or ground state is in some doubt; see the notes after the results.", "structure": {"cell": {"a": 5.765, "c": 5.201}, "sites": [["Ag", "1a", 0, 0, 0], ["Ba", "1d", "1/3", "2/3", 0.5], ["Cu", "1e", "2/3", "1/3", 0], ["F", "6l", 0.3899, 0.0623, 0.7923]], "relaxed_in": "r²SCAN", "starting_structure": "a calculated one from the Alexandria database"}, "values": {"band_gap_eV": 1.42, "gap_type": "indirect", "valence_top_at": "Γ", "conduction_bottom_at": "near k = (0.33, 0.33, 0.04)", "least_direct_gap_eV": 1.46, "least_direct_gap_at": "near k = (0.33, 0.33, 0.01)"}, "ground_state": {"method": "r²SCAN", "program": "dft", "energy_above_hull_meV_per_atom": 61, "band_gap_eV": 0.42, "magnetic_order": "ferromagnetic", "kind_of_order_is_decided_in_this_method": false}, "notes_on_the_results": {"notes": ["Both edges belong to the minority spin.", "The remaining notes are on the crystal's structure and ground state.", "The magnetic order is undecided, since the lowest states are too close to rank with confidence.", "The gap depends on the order: in r²SCAN and on the same k-points, another state, with opposed spins and no net moment, has a gap that is 0.06 eV wider."]}, "run_times": {"this_property": ["HSE06 single point with band energies (9 atoms, 4×4×4 k-mesh, bands at 4 k-points, spin-polarised): 45 s on 16 vCPUs (AMD EPYC)."]}}